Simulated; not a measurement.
{"formula": "GdIrSi3", "space_group": "I4mm", "property": "electric field gradients and quadrupole couplings", "method": {"name": "r²SCAN", "program": "dft", "known_error": "These runs use the DFT code's usual PAW data, as the ground state did."}, "notes": ["The gradients are for atoms at rest. Vzz is the tensor's principal value of largest size. A coupling is the size of eQVzz/h, for the isotope's tabulated quadrupole moment Q (Stone, IAEA, INDC(NDS)-0833, 2021). A site's number counts its element's sites in the structure's order.", "Spin–orbit coupling is left out, which can move the gradients at and beside Gd and Ir. In our tests it moved some heavy elements' by next to nothing, and Bi's in Bi₂Se₃ by over half.", "The gradient at Gd is less sure than the known error says: in our tests on three metals, Gd's was 0.4 to 1.6 times the measured one.", "The gradients are those of the magnetic state, whose order, uneven filling of the orbitals or slight distortion can give a site a gradient or an asymmetry that the structure's symmetry forbids. Where it makes a site's atoms differ, the largest is given. An NQR line leaves out the hyperfine field of that order, which would split it.", "The remaining notes are on the crystal's structure and ground state.", "r²SCAN can choose the wrong magnetic order in a metal."], "caution": "Some of these results are doubtful; see the notes after them.", "structure": {"cell": {"a": 4.189, "c": 9.799}, "sites": [["Gd", "2a", 0, 0, 0], ["Ir", "2a", 0, 0, 0.344], ["Si", "2a", 0, 0, 0.5821], ["Si", "4b", 0, 0.5, 0.2328]], "relaxed_in": "r²SCAN", "starting_structure": "a calculated one from the Materials Project"}, "values": {"sites": {"Gd": {"Vzz_1e21_V_per_m2": 4.18, "asymmetry": 0.0, "isotope": "155Gd", "quadrupole_coupling_size_MHz": 128, "highest_NQR_line_MHz": 64.2}, "Ir": {"Vzz_1e21_V_per_m2": -10.3, "asymmetry": 0.0, "Vzz_axis": "along c (towards a neighbouring Si)", "isotope": "191Ir", "quadrupole_coupling_size_MHz": 203, "highest_NQR_line_MHz": 101}, "Si1": {"Vzz_1e21_V_per_m2": -4.32, "asymmetry": 0.0}, "Si2": {"Vzz_1e21_V_per_m2": 6.07, "asymmetry": 0.13}}}, "ground_state": {"method": "r²SCAN", "program": "dft", "energy_above_hull_meV_per_atom": 0, "magnetic_order": "antiferromagnetic"}, "notes_on_the_results": {"notes": ["By Löwdin's projections in the DFT code, Ir's d orbitals hold 8.13 electrons, and dxy + dx²−y² − (dxz + dyz)/2 − dz² is −0.04, with z along the axis of Vzz. These counts move charge from anions to cations, so they compare only between sites with like neighbours, and to about 0.03 electron. A positive imbalance makes Vzz more positive, but uneven p orbitals, which aren't counted, often outweigh it.", "The gradient at Ir is less sure than the known error says.", "At Gd, Si1 and Si2, a coarser mesh of k-points may change the gradient by up to a quarter, or by 0.04 × 10²¹ V/m² where it is small."]}, "run_times": {"this_property": ["r²SCAN single point with electric field gradients (10 atoms, 2,352 k-points, spin-polarised): 2.8 min on 4 vCPUs (Intel Xeon).", "r²SCAN single point with electric field gradients on a coarser k-mesh as a check (10 atoms, 1,152 k-points, spin-polarised): 2.4 min on 4 vCPUs (Intel Xeon).", "r²SCAN single point (10 atoms, 576 k-points, spin-polarised): 19 s on 16 vCPUs (AMD EPYC).", "Together these used 26 vCPU-minutes."]}}